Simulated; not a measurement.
{"formula": "Al2SbAs", "space_group": "P-4m2", "property": "point defect", "of": {"defect": "Si on Al's site"}, "method": {"name": "r²SCAN+rVV10 supercell at one k-point, searched from several starting structures in PBEsol, corrected for its size, and set against HSE06's band edges, with the energies of the states that are stable or nearly so from a larger supercell of 96 atoms", "program": "VASP 6.6.1, with our DFT code for the band edges and the permittivity, and pydefect 0.10.1 for the correction", "known_error": "Twenty donors' levels were 0.15 eV from measured ones on average, but the seven deeper than 0.1 eV were 0.4 off and the worst 1.4; formation energies were 0.5 eV off for Schottky and Frenkel pairs, nearly all in halides, and a like calculation of neutral oxygen vacancies was 0.8 eV off; those tests had no larger supercell."}, "notes": ["Charges from +1 to −1 were calculated, in a supercell of 48 atoms whose images lie 11.1 Å apart. There, at one mean-value k-point, away from Γ, VASP relaxed ten defect structures with PBEsol, and then, with r²SCAN+rVV10, the best at each charge that the defect held. A relaxation stops, often at its first step in the second functional, once it is predicted to gain under 4 meV more in the first or 8 meV in the second, and that gain is counted. One that runs out of steps may have up to 50 meV left. The size correction (after Kumagai and Oba) uses a static permittivity of 11.0 to 11.2 by axis.", "A DX centre isn't ruled out, since the search has missed that deep state of charge −1 in other such donors. Only the nearest neighbours are listed, so longer bonds may be left out.", "The remaining notes are on the crystal's structure and ground state.", "Without spin–orbit coupling, a narrow gap in r²SCAN+rVV10 of a compound of Sb, Te, Hg or Tl can be too wide as well as too narrow.", "With spin–orbit coupling a gap in r²SCAN+rVV10 is usually too narrow, so it needn't be nearer the real one than the gap without."], "caution": "Some of these results are doubtful; see the notes after them.", "values": {"host_band_gap_eV": 1.33, "stable_charges": [1, 0], "transition_levels": [{"charges": "+1/0", "above_valence_band_eV": 1.31, "below_conduction_band_eV": 0.02, "kind": "shallow donor"}], "formation_energy_with_fermi_level_at_valence_band_top_eV": {"+1": 0.07, "0": 1.38}, "formation_energy_with_fermi_level_in_mid_gap_eV": 0.74, "growth_for_these_energies": {"favours_the_defect": "most", "chemical_potentials_from_elements_at_0_K_eV": {"Si": 0.0, "Al": -0.47}, "in_equilibrium_with": ["the phases into which the crystal would decompose, in its place", "elemental Sb", "elemental Si", "solid AlAs from the Materials Project"]}}, "structure": {"cell": {"a": 4.177, "c": 5.92}, "sites": [["Al", "2g", 0, 0.5, 0.2692], ["Sb", "1a", 0, 0, 0], ["As", "1c", 0.5, 0.5, 0.5]], "relaxed_in": "r²SCAN+rVV10", "starting_structure": "an ordered model of a disordered alloy, made by putting other elements into a structure from the Materials Project or the Crystallography Open Database and relaxing it with the learned potential PET-OMat"}, "ground_state": {"method": "r²SCAN+rVV10", "program": "our DFT code", "energy_above_hull_meV_per_atom": 37, "magnetic_order": "none"}, "repeats": [{"of": "the study of a defect", "report": ["With r²SCAN+rVV10, our DFT code recomputed the charge states that are stable or nearly so, on VASP's structures, with its own PAW files and elemental energies. The conditions of growth, the permittivity and HSE06's shift of the band edges weren't recomputed. Our DFT code's orbitals weren't examined, so VASP's runs decide which states count, and which of them move with a band edge. The larger supercell wasn't repeated, so our DFT code's energies are the first one's, with the changes that VASP found in the larger. VASP's values are in brackets. Counting from the valence-band top, it has (+1/0) shallow, about 0.024 eV from the conduction-band bottom by a hydrogen-like model (shallow, about 0.024 eV from the conduction-band bottom by a hydrogen-like model). The defect's formation energy in mid-gap is 0.73 eV (0.73 eV). A shallow level comes from our DFT code's own mass, but the search for a deeper state wasn't repeated.", "VASP finds no acceptor level, and the states that our DFT code repeated give none. A shallow level is a hydrogen-like estimate from our DFT code's own mass, and the search for a deeper state wasn't repeated."], "run_times": {"this_calculation": ["Our DFT code, r²SCAN+rVV10 single point, 2 runs (48 atoms, 1 k-point): 16 s and 20 s (charged cell) on 4 vCPUs (AMD EPYC).", "pydefect, finite-size charge corrections: 2 s on 4 vCPUs (AMD EPYC).", "Our DFT code, r²SCAN+rVV10 single point with band energies, 2 runs (4 atoms, 245 k-points): 6 s (bands at 4 k-points) and 8 s (bands at 26 k-points) on 4 vCPUs (AMD EPYC).", "Together these used 3.5 vCPU-minutes."]}}], "notes_on_the_results": {"notes": ["Aligned by the mean electrostatic potential, HSE06's valence-band top lies 0.22 eV below r²SCAN+rVV10's, and its conduction-band bottom 0.09 eV above r²SCAN+rVV10's, whose gap is 1.02 eV with the supercell's settings. These values leave out spin–orbit coupling, which narrows the ground state's gap by 0.17 eV. Unless it is said below, a deep level stays put while those edges move, so its depth changes by that edge's shift.", "With r²SCAN+rVV10, VASP also relaxed the states that are stable or nearly so in a larger supercell, of 96 atoms whose images lie 14.5 Å apart, and corrected them likewise. That changed their energies by 0.00 eV at +1 and +0.15 eV at 0. The results include those changes, while the structures and any other state's energy are the first cell's. Counting from the valence-band top, the first cell alone gave (+1/0) shallow, about 0.024 eV from the conduction-band bottom by a hydrogen-like model.", "The level (+1/0) is shallow: no deeper state of its electron was found by a search that began in PBEsol, and a hydrogen-like model with a calculated band mass of 0.22 free-electron masses binds it by roughly 0.024 eV.", "At a charge of +1, it has 2 As at 2.43 Å and 2 Sb at 2.57 Å, where Al had 2 As at 2.50 Å and 2 Sb at 2.63 Å.", "These energies put the crystal 37 meV per atom above its competing phases of other formulas, so it is taken as level with them, which narrows the chemical potentials' range or fixes them.", "With the Fermi level at the valence-band top, the formation energy is 3.08 eV at a charge of −1. By these runs that charge is never stable, and in a larger cell the defect may not keep it."]}, "run_times": {"this_property": ["Our DFT code, r²SCAN single point, 2 runs (4 atoms): 5 s (96 k-points) and 9 s (392 k-points) on 4 vCPUs (AMD EPYC).", "Our DFT code, r²SCAN single point with band energies, 3 runs (4 atoms): from 5 s (96 k-points, bands at 78 k-points) to 5 s (245 k-points, bands at 4 k-points) on 4 vCPUs (AMD EPYC), summing to 15 s.", "Our DFT code, HSE06 single point with band energies (4 atoms, 245 k-points, bands at 4 k-points): 29 s on 16 vCPUs (AMD EPYC).", "Our DFT code, r²SCAN DFPT Γ-point phonons, permittivity and Born charges with their ground state (4 atoms, 216 k-points, 1,000-point k-mesh for the density and further k-points of its own for the field's response): 54 s on 4 vCPUs (AMD EPYC).", "pydefect, finite-size charge corrections, 12 runs: 2 to 3 s each on 4 vCPUs, summing to 29 s.", "Its runs, timed or not, include those on the perfect crystal, and any on an element, but not those behind its hull of competing phases."]}}